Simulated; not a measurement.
{"formula": "Cd4Al6O12S", "space_group": "I-43m", "property": "band gap under pressure", "method": {"name": "r²SCAN, from cells of slightly less and more volume with the shape and atoms relaxed, at 0 K", "program": "dft", "known_error": "In our tests of r²SCAN on nine mostly stiff crystals without moments, the gap's dE/d ln V was on average 1.0 eV from the measured one and its dE/dP 7 meV per GPa, though a soft crystal's error per GPa can be many times that."}, "notes": ["The remaining notes are on the crystal's structure and ground state.", "The gap in r²SCAN is typically 20 to 30% too narrow, by our tests."], "values": {"gap_slope_with_pressure_meV_per_GPa": 40.2, "gap_slope_with_log_volume_eV": -4.36, "least_direct_gap_slope_with_log_volume_eV": -5.4, "hydrostatic_bulk_modulus_GPa": 109}, "structure": {"cell": {"a": 8.843}, "sites": [["Cd", "8c", 0.1659, 0.1659, 0.1659], ["Al", "12d", 0.25, 0.5, 0], ["O", "24g", 0.1404, 0.1404, 0.4126], ["S", "2a", 0, 0, 0]], "relaxed_in": "r²SCAN", "starting_structure": "a calculated one from the Materials Project"}, "ground_state": {"method": "r²SCAN", "program": "dft", "energy_above_hull_meV_per_atom": 0, "band_gap_eV": 3.37, "magnetic_order": "none"}, "notes_on_the_results": {"notes": ["With 2% less and more volume (steps of 0.02 in ln V), and the shape and atoms relaxed, the pressure changes by +2.27 and −2.07 GPa, which is a bulk modulus of 109 GPa.", "The r²SCAN gap changes by +86 meV when squeezed and by −88 meV when stretched, so dE/d ln V is −4.36 eV and dE/dP is 40.2 meV per GPa.", "The least direct gap changes by +107 meV when squeezed and by −108 meV when stretched, so its dE/d ln V is −5.40 eV and its dE/dP is 49.7 meV per GPa."]}, "run_times": {"this_property": ["r²SCAN relaxation in a fixed cell, 3 runs (23 atoms, 5×5×5 k-mesh): from 10 s (2 steps) to 13 s (4 steps) on 16 vCPUs (AMD EPYC), summing to 34 s.", "r²SCAN single point with band energies, 3 runs (23 atoms, 3×3×3 k-mesh, bands at 9 k-points): 11 to 12 s each on 4 vCPUs (AMD EPYC), summing to 35 s.", "Together these used 11 vCPU-minutes."]}}